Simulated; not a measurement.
{"formula": "Na4InNp3S8", "space_group": "R-3m", "property": "magnetic ground state among collinear orders", "method": {"name": "r²SCAN", "program": "dft", "known_error": "On compounds of Ce, Yb and the actinides in our tests, it told rightly whether a magnet has a net moment or is an antiferromagnet in 29 of 41, and gave moments to 30 of 43 that have no magnetic order."}, "notes": ["The moments are spins alone, and a site's is that within a sphere whose radius is about 0.4 of its atom's shortest bond.", "A label such as S1 counts that element's sites, in the structure's order.", "The values with spin–orbit coupling rest on a further run, with no atom moved and the spins started along c. All the others leave it out. A small change in an actinide's spin doesn't show that the coupling matters little.", "The polarisation is averaged over about 0.1 eV.", "A partly filled 5f shell has several states in r²SCAN, and a calculation can end in one that is up to 0.1 eV per atom above the lowest, with another gap and another ranking of the magnetic orders.", "The moments on neptunium are the spins alone, without the orbital moment, which opposes the spin and is usually as large or larger. The real moments on neptunium, and their order, may be quite different, or they may vanish.", "r²SCAN puts the filled 5f levels of neptunium too high and the empty ones too low, which can close a gap, and then makes its magnetic order and spin polarisation unreliable.", "r²SCAN can give a metal moments that are too large, or that the real one lacks, and can choose the wrong order."], "caution": "Some of these results are doubtful; see the notes after them.", "structure": {"cell": {"a": 8.102, "c": 19.792}, "sites": [["Na", "3a", 0, 0, 0], ["Na", "9e", 0.5, 0, 0], ["In", "3b", 0, 0, 0.5], ["Np", "9d", 0.5, 0, 0.5], ["S", "6c", 0, 0, 0.2439], ["S", "18h", 0.1726, 0.8274, 0.0904]], "relaxed_in": "r²SCAN", "starting_structure": "a calculated one from the Alexandria database"}, "values": {"magnetic_order": "ferromagnetic", "kind_of_order_is_decided_in_this_method": false, "net_moment_μB_per_formula_unit": 11.92, "magnetisation_T": 0.37, "site_moments_μB": {"In": 0.04, "Np": 3.61, "S1": -0.05}, "spin_polarisation_at_fermi_level_percent": 82, "with_spin_orbit": {"sizes_of_spin_moments_μB": {"Np": 3.46}, "net_spin_moment_μB_per_formula_unit": 11.5}, "without_it_on_the_same_k_points": {"sizes_of_spin_moments_μB": {"Np": 3.61}, "net_spin_moment_μB_per_formula_unit": 11.91}, "list_of_orders": [{"order": "spins opposed in none of the Np–Np pairs at 4.05 Å, all at 7.00 Å and none at 7.02 Å", "energy_meV_per_magnetic_atom": -0.3}, {"order": "parallel spins", "energy_meV_per_magnetic_atom": 0}, {"order": "spins opposed in 1/3 of the Np–Np pairs at 4.05 Å, 1/3 at 7.00 Å and 2/3 at 7.02 Å", "energy_meV_per_magnetic_atom": 5.9}, {"order": "spins opposed in 2/3 of the Np–Np pairs at 4.05 Å, 1/3 at 7.00 Å and 2/3 at 7.02 Å", "energy_meV_per_magnetic_atom": 19.4}]}, "ground_state": {"method": "r²SCAN", "program": "dft", "energy_above_hull_meV_per_atom": 27}, "notes_on_the_results": {"notes": ["By their coarse meshes of k-points, the list's energies can be several meV off.", "The magnetic order is undecided, since the lowest states are too close to rank with confidence. One of them has opposed spins and no net moment, and the values are for another.", "This is the lowest state found from seven collinear starts. The list's distances and energies, per Np, are from rougher runs with fewer k-points, on the structure relaxed from parallel spins. With the full k-points, and relaxed only where that promised a gain, the best other state lies 0.4 meV per Np higher. The list leaves out further states, from +21 up.", "Spin–orbit coupling takes the ground state's density of states at the Fermi level from 0.17 to 0.23 per eV per atom."]}}